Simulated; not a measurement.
{"formula": "Ag4(SO4)Te", "space_group": "P2_13", "property": "effective masses", "method": {"name": "r²SCAN without spin–orbit coupling or phonons, as the bare bands' conductivity masses, averaged over each edge's carriers at 300 K", "program": "The DFT code and BoltzTraP2 26.3.1", "known_error": "We have no test on bands as narrow as its holes', whose masses depend strongly on the functional, and whose real carriers often hop as small polarons, while in our tests the electrons' masses of 12 semiconductors were 8% off HSE06's."}, "notes": ["The distance to the next band is the least at one k-point, among the states within 0.1 eV of the edge.", "Spin–orbit coupling on its heavy atoms can change the masses markedly.", "Coordinates of k are in the reciprocal axes of the conventional cell.", "The remaining notes are on the crystal's structure and ground state.", "r²SCAN puts Cu's and Ag's filled d levels too high, so such a compound's gap is typically 0.8 to 1.5 eV too narrow, and can close."], "caution": "The crystal's structure or ground state is in some doubt; see the notes after the results.", "values": {"electron_mass_mₑ": 0.36, "electron_density_of_states_mass_mₑ": 0.35, "effective_density_of_conduction_states_at_300_K_per_cm3": 5.2e+18, "conduction_bottom_at": "Γ", "distance_to_the_next_conduction_band_eV": 1.53, "hole_mass_mₑ": 5.2, "hole_density_of_states_mass_mₑ": 14, "effective_density_of_valence_states_at_300_K_per_cm3": 1.4e+21, "valence_top_at": "near k = (0.4, 0, 0.12)", "distance_to_the_next_valence_band_eV": 0.0}, "structure": {"cell": {"a": 8.741}, "sites": [["Ag", "4a", -0.0093, -0.0093, -0.0093], ["Ag", "12b", 0.0256, 0.0976, 0.2919], ["Te", "4a", 0.6791, 0.6791, 0.6791], ["S", "4a", 0.3737, 0.3737, 0.3737], ["O", "4a", 0.2769, 0.2769, 0.2769], ["O", "12b", 0.0395, 0.5127, 0.7799]], "relaxed_in": "r²SCAN", "starting_structure": "a calculated one from the Materials Project"}, "ground_state": {"method": "r²SCAN", "program": "dft", "energy_above_hull_meV_per_atom": 0, "magnetic_order": "none"}, "notes_on_the_results": {"notes": ["The remaining notes are on the crystal's structure and ground state.", "The crystal's relaxation moved far from the starting structure."]}, "run_times": {"this_property": ["r²SCAN single point with band energies, 5 runs (40 atoms, 3×3×3 k-mesh): from 24 s (bands at 11 k-points) to 3.5 min (bands at 320 k-points) on 16 vCPUs (AMD EPYC), summing to 12 min.", "r²SCAN single point with band energies (40 atoms, 3×3×3 k-mesh, bands at 1 k-point): 29 s on 4 vCPUs (AMD EPYC).", "BoltzTraP2, band interpolation and Boltzmann transport (40 atoms, 9 bands, 244 irreducible k-points): 4 s on 4 vCPUs (AMD EPYC).", "Together these used 3.2 vCPU-hours."]}}